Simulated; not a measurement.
{"formula": "BaPtAuIn", "space_group": "R3m", "property": "electric field gradients and quadrupole couplings", "method": {"name": "r²SCAN", "program": "dft", "known_error": "These runs use's own PAW data, which differ from the ground state's."}, "notes": ["The gradients are for atoms at rest. Vzz is the tensor's principal value of largest size. A coupling is the size of eQVzz/h, for the isotope's tabulated quadrupole moment Q (Stone, IAEA, INDC(NDS)-0833, 2021).", "Spin–orbit coupling is left out, which can move the gradients at and beside Pt, Au and In. In our tests it moved some heavy elements' by next to nothing, and Bi's in Bi₂Se₃ by over half.", "We haven't compared a gradient at Pt with measurement, so the known error doesn't cover it."], "caution": "Some of these results are doubtful; see the notes after them.", "values": {"sites": {"Ba": {"Vzz_1e21_V_per_m2": -11.0, "asymmetry": 0.0, "isotope": "137Ba", "quadrupole_coupling_size_MHz": 62.9, "highest_NQR_line_MHz": 31.4}, "Pt": {"Vzz_1e21_V_per_m2": 20.3, "asymmetry": 0.0}, "Au": {"Vzz_1e21_V_per_m2": 26.5, "asymmetry": 0.0, "Vzz_axis": "along c", "isotope": "197Au", "quadrupole_coupling_size_MHz": 351, "highest_NQR_line_MHz": 176}, "In": {"Vzz_1e21_V_per_m2": 19.6, "asymmetry": 0.0, "isotope": "115In", "quadrupole_coupling_size_MHz": 366, "highest_NQR_line_MHz": 61.1}}}, "structure": {"cell": {"a": 4.706, "c": 16.715}, "sites": [["Ba", "3a", 0, 0, 0], ["Pt", "3a", 0, 0, 0.1977], ["Au", "3a", 0, 0, 0.798], ["In", "3a", 0, 0, 0.513]], "relaxed_in": "r²SCAN", "starting_structure": "a calculated one from the Alexandria database"}, "ground_state": {"method": "r²SCAN", "program": "dft", "energy_above_hull_meV_per_atom": 76, "magnetic_order": "none"}, "notes_on_the_results": {"notes": ["By Löwdin's projections in the DFT code, Au's d orbitals hold 9.68 electrons, and dxy + dx²−y² − (dxz + dyz)/2 − dz² is −0.04, with z along the axis of Vzz. These counts move charge from anions to cations, so they compare only between sites with like neighbours, and to about 0.03 electron. A positive imbalance makes Vzz more positive, but uneven p orbitals, which aren't counted, often outweigh it.", "The gradient at Pt is what is left of large parts that cancel.", "The gradient at Au is less sure than the known error says. Those of linear gold(I) were 11 to 38% too small, and those of square-planar gold(III) up to 1.9 mm/s off, most of all where the measured one is near zero.", "At Ba, Pt and In, a coarser mesh of k-points may change the gradient by up to a quarter, or by 0.04 × 10²¹ V/m² where it is small."]}, "run_times": {"this_property": ["r²SCAN single point with electric field gradients (4 atoms, 12,348 k-points): 1.9 min on 4 vCPUs (Intel Xeon).", "r²SCAN single point with electric field gradients on a coarser k-mesh as a check (4 atoms, 4,500 k-points): 45 s on 4 vCPUs (Intel Xeon).", "r²SCAN single point (4 atoms, 1,960 k-points): 45 s on 4 vCPUs (Intel Xeon).", "Together these used 14 vCPU-minutes."]}}